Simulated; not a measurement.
{"formula": "ZnTeO4", "space_group": "P2/c", "property": "effective masses", "method": {"name": "r²SCAN without spin–orbit coupling or phonons, as the bare bands' conductivity masses, averaged over each edge's carriers at 300 K", "program": "The DFT code and BoltzTraP2 26.3.1"}, "notes": ["A carrier's mass is the harmonic mean over directions.", "The distance to the next band is the least at one k-point, among the states within 0.1 eV of the edge.", "Coordinates of k are in the reciprocal axes of the conventional cell.", "The remaining notes are on the crystal's structure and ground state.", "The gap of an oxide of Zn, Cd, In or tetravalent Sn in r²SCAN is often half the real one."], "caution": "Some of these results are doubtful; see the notes after them.", "structure": {"cell": {"a": 4.702, "b": 5.661, "c": 5.042, "beta": 94.15}, "sites": [["Zn", "2e", 0, 0.1541, 0.25], ["Te", "2f", 0.5, 0.6639, 0.25], ["O", "4g", 0.2406, 0.1236, 0.5921], ["O", "4g", 0.2817, 0.3962, 0.0624]], "relaxed_in": "r²SCAN", "starting_structure": "a calculated one, made by putting other elements into a structure from the Materials Project or the Crystallography Open Database and relaxing it with the learned potential PET-OMat"}, "values": {"electron_mass_mₑ": 0.28, "electron_masses_by_direction_mₑ": {"at 15° from [101]": 0.25, "along b": 0.27, "at 19° from [10−1]": 0.33}, "electron_density_of_states_mass_mₑ": 0.27, "effective_density_of_conduction_states_at_300_K_per_cm3": 3.6e+18, "conduction_bottom_at": "Γ", "distance_to_the_next_conduction_band_eV": 2.97, "hole_mass_mₑ": 2.4, "hole_masses_by_direction_mₑ": {"at 7° from the normal to the ab plane": 1.6, "at 7° from a": 2.7, "along b": 4.2}, "hole_density_of_states_mass_mₑ": 3.1, "effective_density_of_valence_states_at_300_K_per_cm3": 1.4e+20, "valence_top_at": "zone-boundary point k = (0.5, 0, 0)", "distance_to_the_next_valence_band_eV": 0.28}, "ground_state": {"method": "r²SCAN", "program": "dft", "energy_above_hull_meV_per_atom": 0, "magnetic_order": "none"}, "notes_on_the_results": {"notes": ["The gap of these bands, 1.49 eV, is well under HSE06's with spin–orbit coupling, 2.72, so a light band's mass is probably too light."], "on_the_method": {"known_error": "These bands' gap is far from HSE06's, which our tests don't cover, and a light band's mass can then be off by a factor of two or more."}}, "run_times": {"this_property": ["r²SCAN single point with band energies (12 atoms, 72 k-points, bands at 111 k-points): 16 s on 4 vCPUs (AMD EPYC).", "r²SCAN single point with band energies, 4 runs (12 atoms, 72 k-points): from 7 s to 12 s (both of those: bands at 320 k-points) on 16 vCPUs (AMD EPYC), summing to 35 s.", "BoltzTraP2, band interpolation and Boltzmann transport (12 atoms, 4 bands, 626 irreducible k-points): 8 s on 4 vCPUs (AMD EPYC).", "Together these used 11 vCPU-minutes."]}}